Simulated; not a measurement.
{"formula": "MgGeO3", "space_group": "C2/c", "property": "point defect", "of": {"defect": "Cl on O's site", "site": ["O", "8f", 0.1172, 0.2566, 0.1182]}, "method": {"name": "r²SCAN supercell at one k-point, searched from several starting structures in PBEsol, relaxed in VASP, given its energies by single points in our DFT code, corrected for its size, and set against HSE06's band edges", "program": "VASP 6.6.1 for the supercells' structures, with our DFT code for their energies, our DFT code for the band edges and the permittivity, and pydefect 0.10.1 for the correction", "known_error": "Twenty donors' levels were 0.15 eV from measured ones on average, but the seven deeper than 0.1 eV were 0.4 off and the worst 1.4; formation energies were 0.5 eV off for Schottky and Frenkel pairs, nearly all in halides, and a like calculation of neutral oxygen vacancies was 0.8 eV off. All those tests but the oxygen vacancies' had VASP's energies for the supercells, and not our DFT code's. The cells weren't relaxed again in our DFT code, which would usually change the energies only slightly."}, "notes": ["The remaining notes are on the crystal's structure and ground state.", "The gap in r²SCAN is typically 20 to 30% too narrow, by our tests."], "caution": "Some of these results are doubtful; see the notes after them.", "structure": {"cell": {"a": 9.604, "b": 8.931, "c": 5.163, "beta": 100.84}, "sites": [["Mg", "4e", 0, 0.0926, 0.25], ["Mg", "4e", 0, 0.7305, 0.25], ["Ge", "8f", 0.1997, 0.4052, 0.29], ["O", "8f", 0.116, 0.0904, 0.6309], ["O", "8f", 0.1172, 0.2566, 0.1182], ["O", "8f", 0.1389, 0.4302, 0.5981]], "relaxed_in": "r²SCAN", "starting_structure": "a measured one from the Crystallography Open Database"}, "values": {"host_band_gap_eV": 4.59, "stable_charges": null, "transition_levels": [{"charges": "+1/0", "above_valence_band_eV": null, "below_conduction_band_eV": null}, {"charges": "0/-1", "above_valence_band_eV": null, "below_conduction_band_eV": null}], "formation_energy_with_fermi_level_at_valence_band_top_eV": {"+1": -0.94, "0": null, "-1": 7.22}, "formation_energy_with_fermi_level_in_mid_gap_eV": 1.35, "growth_for_these_energies": {"favours_the_defect": "most", "chemical_potentials_from_elements_at_0_K_eV": {"Cl": -1.46, "O": -2.73}, "in_equilibrium_with": ["elemental Ge", "solid GeO₂ from the Materials Project", "solid MgCl₂ from the Materials Project"]}, "unpaired_electrons": {"+1": 0, "0": 1, "-1": 0}}, "ground_state": {"method": "r²SCAN", "program": "our DFT code", "energy_above_hull_meV_per_atom": 0, "magnetic_order": "none"}, "notes_on_the_results": {"notes": ["Charges from +1 to −1 were calculated, in a supercell of 80 atoms whose images lie 10.0 Å apart. There, at one mean-value k-point, away from Γ, VASP relaxed eleven defect structures with PBEsol, and then, with r²SCAN, the best at each charge that the defect held. A relaxation stops, often at its first step in the second functional, once it is predicted to gain under 4 meV more in the first or 8 meV in the second, and that gain is counted. One that runs out of steps may have up to 50 meV left. The size correction (after Kumagai and Oba) uses a static permittivity of 7.5 to 9.0 by axis. Of three sites it is on the one that is lowest at a charge of +1, by 0.48 and 0.56 eV in PBEsol. Its other charges were started only there, and on another site its levels may differ.", "Aligned by the mean electrostatic potential, HSE06's valence-band top lies 0.84 eV below r²SCAN's, and its conduction-band bottom 0.30 eV above r²SCAN's, whose gap is 3.45 eV with the supercell's settings. Unless it is said below, a deep level stays put while those edges move, so its depth changes by that edge's shift.", "The formation energies and levels are from single points in our DFT code with r²SCAN, at the same k-point, on the structures that VASP relaxed: the perfect cell's and the defect's at charges of +1, 0 and −1, and also as the trapped electron distorts it. The elements' energies are our DFT code's too, as the chemical potentials are. The structures, the spins, the orbitals that decide which states count and the relaxation that follows a capture are VASP's. So are r²SCAN's own gap and band edges above.", "The charges' crossing (+1/−1) lies 4.08 eV above the valence-band top.", "At a charge of +1, it has 1 Ge at 2.14 Å and 2 Mg at 2.41 Å, where O had 1 Ge at 1.71 Å and 2 Mg at 2.03 Å, and lies 0.3 Å off the site. At a charge of −1, it has 2 Mg at 2.36 to 2.41 Å, 1 Ge at 2.40 Å and 1 O at 2.88 Å, where O had 1 Ge at 1.71 Å, 2 Mg at 2.03 Å and 1 O at 2.98 Å, and lies 0.3 Å off the site, and one Ge atom has moved 0.9 Å away from the defect's site. At a charge of 0 the defect has the localised electron. 34% of its orbital is on one Ge, with 43% in all on three O nearby. The Ge's 3 bonds to O, of 1.72 to 1.77 Å, lengthen by between 0.06 and 0.17 Å, and its bond to Cl, of 2.14 Å, lengthens by 0.14 Å. The Ge moves 0.30 Å relative to those neighbours. Another bond of 2.92 Å, between two Ge, shortens by 0.30 Å.", "The following capture's numbers are only for information, and aren't settled, since the energy of one of its two charges isn't. At a charge of 0 the defect can capture a hole from the valence-band top, which frees 3.65 eV. The atoms then move, by 3.3 amu^½ Å in mass-weighted distance, and give 1.76 eV to phonons, so the emission peaks at 1.89 eV. Of that relaxation, 0.34 eV is the correction for the cell's size, mostly for the ions' polarisation beyond it. The motion and its forces are only those within the cell. By the forces that set off that motion, the phonons' mean energy is 62 meV, and so the Huang–Rhys factor is 28. That makes the band 0.78 eV wide at half its height in the cold, and 0.85 eV at 300 K. The two states' parabolas cross 0.51 eV up, which is the classical barrier to capture without light. Any error in HSE06's gap passes into these energies.", "At a charge of 0 the electron is loosely trapped. In our tests such ones came out up to 1.1 eV deeper than in HSE06, so that charge's energy and levels aren't settled.", "These numbers aren't settled, and are only for information. The charges that came out stable are +1, 0 and −1. With the Fermi level at the valence-band top, the formation energy came out at 2.71 eV at a charge of 0. A localised carrier's energy is from an orbital of the distorted cell without it, and moves with its band edge from r²SCAN to HSE06. Counted from the valence-band top, the runs put the level (+1/0) at 3.65 eV and the level (0/−1) at 4.51 eV.", "Cl₂ and O₂ are taken as no richer than at 1000 K and 1 bar, and all else is at 0 K. With the Fermi level less than 0.94 eV above the valence-band top its energy is below zero, so it would form until it had pushed the Fermi level back.", "Only the nearest neighbours are listed, so longer bonds may be left out. HSE06 often makes so wide a gap too narrow, by a few tenths of an eV or, in the widest, by over 2 eV, so levels may lie further from one edge or both than is given, and one just inside the true gap may be missed. The edges' error also passes into the formation energies of charged states, and of those with a shallow or localised carrier."]}, "run_times": {"this_property": ["Our DFT code, r²SCAN single point, 6 runs: from 9 s (20 atoms, 48 k-points) to 34 s (80 atoms, 1 k-point) on 4 vCPUs, summing to 2.2 min.", "Our DFT code, HSE06 single point with band energies (20 atoms, 30 k-points, bands at 1 k-point): 48 s on 16 vCPUs (AMD EPYC).", "Our DFT code, r²SCAN single point with band energies, 2 runs (20 atoms, 90 k-points): 15 s (bands at 4 k-points) and 40 s (bands at 14 k-points) on 4 vCPUs.", "Our DFT code, r²SCAN DFPT Γ-point phonons, permittivity and Born charges with their ground state (20 atoms, 48 k-points, further k-points of its own for the field's response): 42 s on 16 vCPUs (AMD EPYC).", "pydefect, finite-size charge corrections, 14 runs: 2 to 4 s each on 4 vCPUs, summing to 33 s.", "Its runs, timed or not, include those on the perfect crystal, and any on an element, but not those behind its hull of competing phases."]}}